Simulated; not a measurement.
{"formula": "In4Sn3O12", "space_group": "P1", "property": "point defect", "of": {"defect": "O vacancy", "site": ["O", "1a", 0.574, 0.105, 0.4609]}, "method": {"name": "r²SCAN supercell at one k-point, searched from several starting structures in PBEsol, corrected for its size, and set against HSE06's band edges", "program": "VASP 6.6.1, with our DFT code for the band edges and the permittivity, and pydefect 0.10.1 for the correction", "known_error": "Seven anion vacancies' levels were 0.6 eV from measured ones on average; formation energies were 0.5 eV off for Schottky and Frenkel pairs, nearly all in halides, and a like calculation of neutral oxygen vacancies was 0.8 eV off."}, "notes": ["The remaining notes are on the crystal's structure and ground state.", "The gap of an oxide of Zn, Cd, In or tetravalent Sn in r²SCAN is often half the real one."], "caution": "Some of these results are doubtful; see the notes after them.", "structure": {"cell": {"a": 6.184, "b": 6.242, "c": 6.273, "alpha": 99.47, "beta": 99.46, "gamma": 99.46}, "sites": [["In", "1a", 0, 0, 0], ["In", "1a", 0.0924, 0.5525, 0.2547], ["In", "1a", 0.5343, 0.2897, 0.18], ["In", "1a", 0.7058, 0.8153, 0.4666], ["Sn", "1a", 0.2558, 0.0831, 0.5444], ["Sn", "1a", 0.3968, 0.6902, 0.8627], ["Sn", "1a", 0.7922, 0.3746, 0.7243], ["O", "1a", 0.0781, 0.5859, 0.9063], ["O", "1a", 0.2159, 0.2647, 0.294], ["O", "1a", 0.3022, 0.7595, 0.5544], ["O", "1a", 0.3403, 0.0032, 0.9568], ["O", "1a", 0.4521, 0.373, 0.7511], ["O", "1a", 0.478, 0.6252, 0.1739], ["O", "1a", 0.574, 0.105, 0.4609], ["O", "1a", 0.7147, 0.7684, 0.8058], ["O", "1a", 0.8106, 0.2736, 0.0248], ["O", "1a", 0.8144, 0.4975, 0.4479], ["O", "1a", 0.9856, 0.1179, 0.6822], ["O", "1a", 0.9841, 0.8667, 0.2874]], "relaxed_in": "r²SCAN", "starting_structure": "a calculated one from the Materials Project"}, "values": {"host_band_gap_eV": 2.75, "stable_charges": [2, 1, 0], "further_charges_may_be_stable": true, "transition_levels": [{"charges": "+2/+1", "above_valence_band_eV": 2.71, "below_conduction_band_eV": 0.04, "kind": "shallow donor"}, {"charges": "+1/0", "above_valence_band_eV": 2.74, "below_conduction_band_eV": 0.01, "kind": "shallow donor"}], "formation_energy_with_fermi_level_at_valence_band_top_eV": {"+2": -4.74, "+1": -2.03, "0": 0.71}, "formation_energy_with_fermi_level_in_mid_gap_eV": -2.0, "growth_for_these_energies": {"favours_the_defect": "most", "chemical_potentials_from_elements_at_0_K_eV": {"O": -2.8}, "in_equilibrium_with": ["the phases into which the crystal would decompose, in its place", "elemental Sn", "solid In₂O₃ from the Materials Project"]}, "opposite_growth": {"chemical_potentials_from_elements_at_0_K_eV": {"O": -1.1}, "in_equilibrium_with": ["the phases into which the crystal would decompose, in its place", "O₂ gas at 1000 K and 1 bar"], "adds_to_formation_energy_eV": 1.7}}, "ground_state": {"method": "r²SCAN", "program": "our DFT code", "energy_above_hull_meV_per_atom": 40, "magnetic_order": "none"}, "notes_on_the_results": {"notes": ["Charges from +2 to 0 were calculated, in a supercell of 76 atoms whose images lie 9.5 Å apart. There, at one mean-value k-point, away from Γ, VASP relaxed seven defect structures with PBEsol, and then, with r²SCAN, the best at each charge that the defect held. A relaxation stops, often at its first step in the second functional, once it is predicted to gain under 4 meV more in the first or 8 meV in the second, and that gain is counted. One that runs out of steps may have up to 50 meV left. The size correction (after Kumagai and Oba) uses a static permittivity of 15.9 to 19.7 by axis. Of three sites it is on the one that is lowest at a charge of +2, by 0.09 and 0.38 eV in PBEsol. Its other charges were started only there, and on another site its levels may differ. Of the twelve sites that O has, only three were calculated.", "Aligned by the mean electrostatic potential, HSE06's valence-band top lies 0.78 eV below r²SCAN's, and its conduction-band bottom 0.17 eV above r²SCAN's, whose gap is 1.80 eV with the supercell's settings. These values leave out spin–orbit coupling, which hardly changes the ground state's gap. Unless it is said below, a deep level stays put while those edges move, so its depth changes by that edge's shift.", "The level (+2/+1) is shallow: no deeper state of its electron was found by a search that began in PBEsol, and a hydrogen-like model with a calculated band mass of 0.2 free-electron masses binds it by roughly 0.035 eV. The level (+1/0) is shallow: no deeper state of its electron was found by a search that began in PBEsol, and a hydrogen-like model with a calculated band mass of 0.2 free-electron masses binds it by under 0.01 eV.", "At a charge of +2, its 2 nearest In (at first 2.11 to 2.26 Å away) move by 0.1 to 0.3 Å outwards, its 2 nearest Sn (at first 2.11 to 2.23 Å away) move about 0.2 Å outwards, and its nearest O (at first 2.56 Å away) moves about 0.2 Å inwards.", "These energies put the crystal 40 meV per atom above its competing phases of other formulas, so it is taken as level with them, which narrows the chemical potentials' range or fixes them.", "No run was made at a negative charge, since the search stops where PBEsol shows no level of the defect's own for more electrons, so such a state isn't ruled out.", "O₂ is taken as no richer than at 1000 K and 1 bar, and all else is at 0 K. With the Fermi level less than 2.37 eV above the valence-band top its energy is below zero, so it would form until it had pushed the Fermi level back.", "HSE06 often makes so wide a gap too narrow, by a few tenths of an eV or, in the widest, by over 2 eV, so levels may lie further from one edge or both than is given, and one just inside the true gap may be missed. The edges' error also passes into the formation energies of charged states, and of those with a shallow or localised carrier.", "Another form of this crystal is 1 meV per atom lower, so this one may be unstable to a distortion that this supercell can't hold."]}, "run_times": {"this_property": ["Our DFT code, r²SCAN single point (19 atoms, 48 k-points): 17 s on 4 vCPUs (AMD EPYC).", "Our DFT code, HSE06 single point with band energies (19 atoms, 48 k-points, bands at 1 k-point): 2.6 min on 16 vCPUs (AMD EPYC).", "Our DFT code, r²SCAN single point with band energies (19 atoms, 100 k-points, bands at 4 k-points): 13 s on 16 vCPUs (AMD EPYC).", "Our DFT code, r²SCAN DFPT Γ-point phonons, permittivity and Born charges with their ground state (19 atoms, 75 k-points, further k-points of its own for the field's response): 5.1 min on 16 vCPUs (AMD EPYC).", "pydefect, finite-size charge corrections, 7 runs: 2 to 3 s each on 4 vCPUs (AMD EPYC), summing to 17 s.", "Its runs, timed or not, include those on the perfect crystal, and any on an element, but not those behind its hull of competing phases."]}}